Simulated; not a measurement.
{"formula": "Ba2TaO4", "space_group": "I4/mmm", "property": "surface energy and work function", "of": {"face": "(1 0 3)", "termination": "half a plane of O, with O at 0.14 Å and Ba at 1.35 Å beneath it as cut"}, "method": {"name": "r²SCAN on a slab", "program": "dft", "known_error": "In our r²SCAN tests, work functions were 0.2 eV too low on average and up to 0.7 (37 faces of 16 crystals), and five elements' mean surface energies within 21% of measurement; compounds' are untested."}, "notes": ["Those differ slightly, which adds to the error of any difference between the runs, and can by itself fail a check.", "The surface stress is rough: in our test on one face of a metal, it went from 0.8 to 1.9 N/m with the mesh and the thickness.", "The cut leaves half of one plane on each side, and a face that ends in a whole plane can have very different values.", "The cut breaks 26.9 Ba–O (2.69 to 2.89 Å) and 2.7 Ta–O (2.04 Å) bonds per nm², for the two new faces together.", "The slab is bare and stoichiometric. A learned potential (PET-OMat) chose its cut and starting positions, from which r²SCAN relaxed it, with its middle held. A reconstruction may have been missed, and no other thickness was tried.", "The values leave out spin–orbit coupling."], "values": {"surface_energy_J_per_m2": 0.86, "work_function_eV": 2.9, "tensile_surface_stress_averaged_over_directions_N_per_m": -0.4, "outer_atoms_move_out_from_slab_middle_A": {"O": -0.3}}, "structure": {"cell": {"a": 4.086, "c": 13.428}, "sites": [["Ba", "4e", 0, 0, 0.3507], ["Ta", "2a", 0, 0, 0], ["O", "4c", 0, 0.5, 0], ["O", "4e", 0, 0, 0.1507]], "relaxed_in": "r²SCAN", "starting_structure": "a calculated one from the Alexandria database", "slab": {"atoms": 56, "thickness_A": 12.1, "surface_cell": {"a": 4.09, "b": 18.18, "gamma": 90.0}}}, "ground_state": {"method": "r²SCAN", "program": "dft", "energy_above_hull_meV_per_atom": 37, "magnetic_order": "none"}, "notes_on_the_results": {"notes": ["Another cut of this face gives 0.87 J/m², as the mean of its two sides."]}, "run_times": {"this_property": ["The learned potential PET-OMat, first guess at the structure, which DFT may not use (7 atoms): 6 s on 4 vCPUs (AMD EPYC).", "The learned potential PET-OMat, screening and relaxations of candidate slabs, 3 runs (at most 112 atoms): from 2.6 min (1 face) to 3.8 min (13 faces) on 16 vCPUs, summing to 9.4 min.", "r²SCAN relaxation in a fixed cell (14 atoms, 81 k-points, cell with vacuum, 6 steps): 18 s on 4 vCPUs (Intel Xeon 6975P-C).", "r²SCAN single point (14 atoms, 196 k-points, cell with vacuum): 38 s on 4 vCPUs (Intel Xeon 6975P-C).", "r²SCAN single point (7 atoms, 1,960 k-points): 25 s on 4 vCPUs (AMD EPYC 9R45).", "r²SCAN relaxation in a fixed cell (28 atoms, 45 k-points, cell with vacuum, 10 steps): 4.8 min on 4 vCPUs (AMD EPYC 9R45).", "r²SCAN relaxation in a fixed cell, 3 runs (cell with vacuum): from 62 s (56 atoms, 27 k-points, 8 steps) to 64 s (56 atoms, 18 k-points, 7 steps) on 16 vCPUs (AMD EPYC), summing to 3.1 min.", "r²SCAN single point (28 atoms, 112 k-points, cell with vacuum): 5 s on one H100 GPU.", "r²SCAN single point, 3 runs: from 74 s (7 atoms, 1,848 k-points) to 1.7 min (14 atoms, 952 k-points) on 4 vCPUs, summing to 4.6 min.", "r²SCAN single point, 4 runs: from 23 s (14 atoms, 924 k-points) to 98 s (56 atoms, 56 k-points, cell with vacuum) on 16 vCPUs (AMD EPYC), summing to 4.3 min.", "Together these used 5.2 vCPU-hours and 5 s of an H100.", "These runs were for 5 cuts of its faces together."]}}